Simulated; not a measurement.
{"formula": "ScInSeS", "space_group": "R3m", "property": "piezoelectric response", "method": {"name": "r²SCAN, from the Berry phases and stresses of strained cells, the Born charges and the vibrations at Γ, at 0 K", "program": "dft", "known_error": "In our tests of r²SCAN on three crystals like wurtzite, d₃₃ was 2 to 20% from the measured one, and a soft crystal's coefficients, or those whose electrons' and atoms' parts largely cancel, can be much further off."}, "notes": ["The coefficients are the independent ones of one domain, in Voigt's notation, with x along a and y in the plane of a and b. e is for a held strain, and d for a free crystal. Both change sign in the inverted crystal."], "values": {"largest_longitudinal_e_C_per_m2": 3.66, "largest_longitudinal_d_pC_per_N": 68.8, "largest_shear_d_pC_per_N": 53.0, "size_of_hydrostatic_d_pC_per_N": 88.6, "largest_longitudinal_g_mV_m_per_N": 95.5, "largest_thickness_coupling_k2_percent": 37.9, "largest_shear_thickness_coupling_k2_percent": 14.3, "largest_clamped_film_e31f_C_per_m2": 0.95, "largest_harvesting_figure_GPa": 1.3, "e_C_per_m2": {"e15": 0.61, "e22": -0.05, "e31": 1.64, "e33": 3.66}, "d_pC_per_N": {"d15": 52.8, "d22": -1.7, "d31": 9.9, "d33": 68.8}, "elastic_constants_GPa": {"C11": 78.9, "C12": 20.4, "C13": 9.6, "C33": 50.5, "C44": 11.6, "C14": -1.0}}, "structure": {"cell": {"a": 3.826, "c": 23.151}, "sites": [["Sc", "3a", 0, 0, 0], ["In", "3a", 0, 0, 0.1696], ["Se", "3a", 0, 0, 0.5954], ["S", "3a", 0, 0, 0.3896]], "relaxed_in": "r²SCAN", "starting_structure": "a calculated one from the Alexandria database"}, "ground_state": {"method": "r²SCAN", "program": "dft", "energy_above_hull_meV_per_atom": 78, "magnetic_order": "none"}, "notes_on_the_results": {"notes": ["The longitudinal e is largest in size along c, at +3.66 C/m². Of that, +0.05 comes from the electrons with the atoms held, and +3.61 from the atoms' shifts, to which the vibration at 72 cm⁻¹ (55% In, 25% Se and 17% S, by kinetic energy) gives +3.50.", "A plate's most nearly longitudinal thickness vibration has a coupling k² of up to 37.9%, with the plate's normal along c. Along it, the static permittivity with the cell held is 49.2, and the stiffness against stretching is 50 GPa. A shear thickness vibration's k² is up to 14.3%, with the normal along (x, y, z) = (0.00, 0.88, 0.48). Its motion is along (x, y, z) = (0.00, −0.29, 0.96), with an e of 1.00 C/m² in size and a stiffness at zero field of 18.9 GPa. The static permittivity along that normal is 35.6.", "In a film that its substrate holds in the plane, the transverse coefficient e₃₁,f, which is the charge on its faces for a stretch in the plane, is up to 0.95 C/m² in size, with the film's normal along (x, y, z) = (0.00, 0.07, 1.00). With that normal, e₃₁,f is +0.95 C/m² for a stretch along (x, y, z) = (1.00, 0.00, 0.00), against +0.92 for one across that. Of the +0.95, −0.07 comes from the electrons with the atoms held, and +1.02 from the atoms' shifts, to which the vibration at 72 cm⁻¹ (55% In, 25% Se and 17% S, by kinetic energy) gives +0.83. The harvesting figure e₃₁,f²/ε is up to 1.3 GPa, with the normal along (x, y, z) = (0.00, 0.08, 1.00), where the film's relative permittivity is 79.0.", "In size, the largest longitudinal d is 68.8 pC/N, along c. The largest voltage coefficient g of a plate with electrodes on its faces, which is d over the free crystal's permittivity, both along its normal, is 95.5 mV m/N, along c. The largest shear coefficient of any cut is 53.0 pC/N in size, with the field along a, and the shear in a plane that contains the field. The hydrostatic coefficient, which is the polarisation that an equal pressure on all sides gives, is 88.6 pC/N in size. For a field along the polar axis, in whichever sense gives the larger result, the least of the three principal strain coefficients is 9.9 pC/N, so the crystal swells in every direction.", "The remaining notes are on the crystal's structure and ground state.", "At its size, the gap in r²SCAN is typically 20 to 40% too narrow, by our tests, and can be under half the real one."]}, "run_times": {"this_property": ["r²SCAN DFPT Γ-point phonons, permittivity and Born charges with their ground state (4 atoms, 196 k-points, 784-point k-mesh for the density and further k-points of its own for the field's response): 91 s on 4 vCPUs (Intel Xeon).", "r²SCAN single point with Berry-phase polarisation, 5 runs (4 atoms, 9×9×9 k-mesh): 19 to 43 s each on 4 vCPUs (Intel Xeon), summing to 3.0 min.", "Together these used 18 vCPU-minutes."]}}